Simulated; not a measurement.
{"formula": "TlTbS2", "space_group": "R-3m", "property": "lattice thermal conductivity", "of": {"temperature_K": 300}, "method": {"name": "the phonons' Boltzmann equation with three-phonon, four-phonon and isotope scattering, and wave-like tunnelling between branches, on forces from r²SCAN+rVV10", "program": "Our DFT code, phono3py 4.13 and FourPhonon 1.3, with our own scripts for the force constants", "known_error": "In our test of r²SCAN near 300 K on 44 crystals that are bonded in three dimensions, it lay typically 13% above single crystals' measured values and 50% above polycrystals', and one in ten was off by a factor of 2."}, "notes": ["The crystal is taken as perfectly ordered, and any mixing of its elements on one kind of site, as in a solid solution, would usually lower the conductivity, and greatly if their masses differ widely.", "The conductivity is a mean over directions, for the perfect lattice as it is at 0 K, whether or not that survives to this temperature.", "The force constants were fitted to the forces in 108 randomly displaced supercells, with Born charges found by perturbation theory in our DFT code with r²SCAN.", "The strongest bonds set the cubic forces' share, which says little of a loosely held atom.", "The carriers' medians are weighted by the heat that each mode carries, and that of the free path needn't be the product of the other two. These medians follow whichever modes still carry the heat, so more scattering can raise them.", "Branches are counted from the lowest at each wavevector.", "The phonons' mesh has 3,969 wavevectors, and a listed mode's share of the heat is that of all its equivalent wavevectors together. The modes nearest Γ also stand for the longer waves that the mesh misses, so their shares, and those of the lowest frequencies, depend on the mesh. The four-phonon rates are sampled at random, so the lifetime and share of a mode that is scattered mostly that way can be far off.", "Tunnelling between branches is in the conductivity, and is left out of the shares of the heat and of the medians.", "The grains' walls are taken to scatter every phonon. The values by axis within one grain have the bulk crystal's tunnelling.", "The 4f levels of Tb, which scatter phonons and hold heat in a real crystal, are left out.", "Wavevectors q are in the reciprocal axes of the conventional cell.", "The vibrations are calculated without spin–orbit coupling, which can shift them with such heavy atoms.", "Our tests of these vibrations against measurement had no crystal with a partly filled 4f shell in the core.", "The remaining notes are on the crystal's structure and ground state.", "Tb is calculated as trivalent, with its 4f electrons held in the core, so their moment and levels are left out. Its PAW file is pslibrary's, regenerated with an added f projector that was set by agreement with VASP.", "The gap in r²SCAN+rVV10 is typically 20 to 30% too narrow, by our tests.", "With spin–orbit coupling a gap in r²SCAN+rVV10 is usually too narrow, so it needn't be nearer the real one than the gap without.", "The ground state's values with spin–orbit coupling are our DFT code's without it, plus the changes that VASP finds in r²SCAN, since our DFT code can't add it with our PAW files that hold 4f electrons in the core."], "caution": "The crystal's structure or ground state is in some doubt; see the notes after the results.", "structure": {"cell": {"a": 4.006, "c": 22.365}, "sites": [["Tl", "3a", 0, 0, 0], ["Tb", "3b", 0, 0, 0.5], ["S", "6c", 0, 0, 0.2337]], "relaxed_in": "r²SCAN+rVV10", "starting_structure": "a calculated one from the Materials Project"}, "values": {"conductivity_W_per_m_K": 2.1, "conductivity_by_axis_W_per_m_K": {"a": 2.4, "b": 2.4, "c": 1.4}, "isotopically_pure_conductivity_W_per_m_K": 2.1, "conductivity_in_100_nm_grains_W_per_m_K": 1.6, "conductivity_by_axis_within_one_100_nm_grain_W_per_m_K": {"a": 2.0, "b": 2.0, "c": 0.9}, "frequency_below_which_heat_is_carried_in_100_nm_grains_cm-1": {"50%": 83, "90%": 188}, "percent_of_heat_by_the_lowest_three_branches_in_100_nm_grains": 30, "lattice_thermal_diffusivity_mm2_per_s": 1.4, "isochoric_heat_capacity_MJ_per_m3_K": 1.52, "heat_carriers": {"median_free_path_nm": 12, "median_speed_km_per_s": 1.9, "median_lifetime_ps": 6.2, "percent_of_heat_capacity_that_carries_half_the_heat": 3.0}, "frequency_below_which_heat_is_carried_cm-1": {"50%": 63, "90%": 129}, "percent_of_heat_by_frequency_cm-1": {"0 to 25": 29, "25 to 50": 12, "50 to 75": 15, "75 to 100": 18, "100 to 125": 15, "125 to 150": 3, "150 to 175": 0, "175 to 200": 2, "200 to 225": 4, "over 225": 2}, "percent_of_heat_by_branch": {"1": 14, "2": 12, "3": 16, "4": 9, "5": 21, "6": 21, "7 to 12": 8}, "modes_that_carry_the_most_heat": [{"branch": 3, "at": "q = (0, 0, 1/3)", "equivalent_wavevectors": 2, "frequency_cm-1": 18, "speed_km_per_s": 3.6, "lifetime_ps": 120, "percent_of_heat": 3.2}, {"branch": 3, "at": "q = (1/21, 0, 0)", "equivalent_wavevectors": 6, "frequency_cm-1": 17, "speed_km_per_s": 3.6, "lifetime_ps": 46, "percent_of_heat": 3.0}, {"branch": 1, "at": "q = (0, 1/21, 1/3)", "equivalent_wavevectors": 6, "frequency_cm-1": 13, "speed_km_per_s": 2.0, "lifetime_ps": 120, "percent_of_heat": 2.3}, {"branch": 3, "at": "q = (0, 1/21, 1/3)", "equivalent_wavevectors": 6, "frequency_cm-1": 23, "speed_km_per_s": 3.2, "lifetime_ps": 44, "percent_of_heat": 2.2}, {"branch": 2, "at": "q = (1/21, 0, 0)", "equivalent_wavevectors": 6, "frequency_cm-1": 10, "speed_km_per_s": 2.2, "lifetime_ps": 66, "percent_of_heat": 1.7}, {"branch": 2, "at": "q = (1/21, 0, 1/3)", "equivalent_wavevectors": 6, "frequency_cm-1": 14, "speed_km_per_s": 2.1, "lifetime_ps": 82, "percent_of_heat": 1.7}, {"branch": 2, "at": "q = (1/21, 1/21, 1/3)", "equivalent_wavevectors": 12, "frequency_cm-1": 19, "speed_km_per_s": 2.0, "lifetime_ps": 45, "percent_of_heat": 1.4}, {"branch": 1, "at": "q = (1/21, 1/21, 1/3)", "equivalent_wavevectors": 12, "frequency_cm-1": 18, "speed_km_per_s": 1.9, "lifetime_ps": 40, "percent_of_heat": 1.2}], "heat_capacity_weighted_anharmonic_linewidth_percent_of_frequency": 3.8, "that_linewidth_without_four_phonon_scattering_percent": 2.4, "cubic_forces_at_classical_thermal_displacements_percent_of_harmonic": 20, "four_phonon_percent_of_heat_carrying_phonons_scattering": 21, "tunnelling_percent_of_conductivity": 4}, "ground_state": {"method": "r²SCAN+rVV10", "program": "our DFT code", "energy_above_hull_meV_per_atom": 0, "magnetic_order_without_4f_moments": "none"}, "notes_on_the_results": {"notes": ["The conductivity would be 31% higher without four-phonon scattering, and unchanged in the relaxation-time approximation.", "Our own correction for the longest sound waves, which phono3py's mesh samples poorly, gives 7% of the conductivity.", "Tunnelling isn't calculated again for the mean values without four-phonon scattering, with one isotope of each element and in grains, but is held at 0.09 W/(m K).", "By the fitted force constants, the lowest optical mode at Γ is 45 cm⁻¹, moving the atoms mostly perpendicular to c, with 52% of its kinetic energy on Tl and 38% on Tb; and the lowest mode of the waves that double the cell, at q = (0, 0, 3/2), is 32 cm⁻¹, moving the atoms mostly perpendicular to c, with 100% of its kinetic energy on Tl. Under 40 cm⁻¹ the fit can be off by tens of cm⁻¹, and can hide a weak instability.", "A separate calculation of its harmonic spectrum, by frozen waves, found no imaginary mode at its own wavevectors.", "The remaining notes are on the crystal's structure and ground state.", "The ground state's band edges weren't searched for again with spin–orbit coupling, so its gap with that may be too wide."]}, "run_times": {"this_property": ["Drawing of randomly displaced supercells: 1 s on 4 vCPUs (AMD EPYC).", "Our DFT code, r²SCAN+rVV10 single point, 48 runs: from 7 s (32 atoms, 2×2×2 k-mesh) to 21 s (32 atoms, 24 k-points) on 16 vCPUs (AMD EPYC), summing to 9.5 min.", "Our DFT code, r²SCAN+rVV10 single point, 64 runs: from 8 s (16 atoms, 2×2×2 k-mesh) to 24 s (28 atoms, 8 k-points) on 4 vCPUs (AMD EPYC), summing to 17 min.", "Our DFT code, r²SCAN DFPT permittivity and Born charges with their ground state (4 atoms, 196 k-points, 256-point k-mesh for the field's response in a reduced basis, 1,920-point k-mesh for the sum of the electric susceptibility): 3.1 min on 4 vCPUs (AMD EPYC).", "phono3py and FourPhonon, phonon Boltzmann transport with three-phonon scattering and randomly sampled four-phonon processes, after a fit of force constants to given forces (4 atoms, 3,969 three-phonon q-points): 3.4 min on 16 vCPUs (Intel Xeon).", "Together these used 4.8 vCPU-hours."]}}